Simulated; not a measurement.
{"material": "P6₃/mmc Be(0001) on Pm-3m Ti₃AlC(111)", "family": "joints between two conductors", "design": {"substrate": "Ti3AlC", "film": "Be", "fit": 1}, "method": "One abrupt interface between two stoichiometric slabs in vacuum, at 0 K, with the film strained to the substrate. Indices are on the axes of each space group's standard setting. Each crystal was relaxed beforehand in r²SCAN+rVV10 in VASP. The learned potential PET-MAD ranked its faces and endings, and with D3 chose the arrangement, and but for magnetic metals and some other magnets set the film's thinning and inner displacements and each slab's far face, which DFT holds as they are. r²SCAN+rVV10 in our DFT code (PAW, 480 eV, dipole correction) relaxed up to 6 Å on each side of the interface, and the same atoms of each slab alone, for up to three pairs of endings. The values are those of the pair with the highest work of separation less the cost of its two cuts, which is the potential's less what the bare slabs gain in DFT.", "check_against_measurements": {"summary": "The works were compared with published values for 30 pairs. The 6 pairs of solid elements, whose values rest on estimated surface energies, were 0.27 J/m² off (root mean square), but the 24 of a metal on a carbide, nitride or boride, mostly measured as liquid drops and then raised by 28% (the median by which the solid metals' calculated surface energies exceed their liquids' measured surface tensions), were 1.3 J/m² too high on average, and their differences hardly beat predicting none (1.15 against 1.26 J/m²). The work functions of 41 faces, nearly all of elements, were 0.31 eV off, and 0.11 eV too low on average. Works between other compounds, and the distance, are unchecked. About a fifth of the library was added after this comparison: most of its magnets, ordered alloys and semimetals, every crystal of over 24 atoms, and those with Pr, Nd or a noble gas.", "properties": {"work of separation": {"bar": "missed, with an error in a change of 1.18 J/m², against a bar of 0.45 and 1.44 for predicting no change", "least_change_taken_as_resolved": "1.45 J/m²"}, "contact potential": {"bar": "missed, with an error in a change of 0.41 eV, against a bar of 0.30 and 0.82 for predicting no change", "least_change_taken_as_resolved": "0.45 eV"}}}, "warnings": ["Nothing tests how far the two crystals would react in time, or whether this interface could be grown. Other faces, endings or oxygen contents can give very different values."], "substrate": {"formula": "Ti3AlC", "space_group": "Pm-3m", "lattice_lengths_A": [4.163, 4.163, 4.163], "face": "(111)", "cells_in_the_ending": 1, "outer_planes_before_relaxing": "C, Ti₃Al at 1.2 Å, C at 2.4 Å", "on_the_relaxed_bare_face": "each element's outermost atom lies at a depth of 0.0 Å for C, 0.9 Å for Ti and 1.1 Å for Al", "bare_work_function_eV": 5.41}, "film": {"formula": "Be", "space_group": "P6_3/mmc", "lattice_lengths_A": [2.261, 2.261, 3.574], "face": "(0001)", "cells_in_the_ending": 1, "outer_planes_before_relaxing": "Be, Be at 1.8 Å", "note": "The lattice lengths are the unstrained crystal's, and the bare levels the strained film's.", "bare_work_function_eV": 5.44}, "fit": "7 cells of Be(0001) on 1 of Ti₃AlC(111), with [1-540] along [10-1], in 30.0 Å² and 67 atoms; the film is strained by −1.6% and −1.6% in the plane and +0.1% along its normal", "values": {"work_of_separation_J_per_m2": 4.09, "shortest_distance_across_A": 1.75, "contact_potential_eV": 0.03}, "standard_errors": {"contact_potential_eV": 0.47, "shortest_distance_across_A": 0.29}, "definitions": {"work_of_separation_J_per_m2": "The energy to part the interface into two relaxed slabs, with the film still strained.", "shortest_distance_across_A": "The shortest distance between an atom of the substrate and one of the film.", "contact_potential_eV": "The film's work function less the substrate's, on the bare faces that join.", "standard_errors": "Rough allowances for tied endings, a field in a slab, charge in r²SCAN's bands or a semimetal's gap on the k-mesh. They aren't statistical, and leave out the method's own error."}, "search": ["the learned potential PET-MAD, with D3's dispersion, relaxed 32 placings of 2 pairs of endings, and has a work of separation of 4.17 J/m² for this one", "Ti₃AlC ends, before relaxing and in one cell of its face, in C, Ti₃Al at 1.2 Å, C at 2.4 Å", "Be ends, before relaxing and in one cell of its face, in Be, Be at 1.8 Å"], "other_endings": ["in the same DFT with Ti₃AlC ending in Ti₃Al, C at 1.2 Å, Ti₃Al at 2.4 Å, which ranks 0.02 J/m² behind: contact potential +0.96 eV and work of separation 4.08 J/m², with a bare work function of 4.48 eV for Ti₃AlC and Be–Ti nearest across (its joined cell's furthest atom, of Be, moved 0.28 Å)", "another pair of endings ties with the first, in this ranking or in the potential's alone, so its values could have come first"], "bonding": "shortest distance across 1.75 Å (Be–C, the film's atom first); contacts within 1.17 times their covalent radii and 0.7 Å of both atoms' shortest: Be–C 10.0 per nm² at 1.75 Å, Be–Ti 30.0 per nm² at 2.43–2.75 Å", "structure": {"cell_A": [[5.887, 0.0, 0.0], [-2.944, 5.099, 0.0], [0.0, 0.0, 34.56]], "symbols": "Ti Ti Ti Al C Ti Ti Ti Al C Ti Ti Ti Al C Ti Ti Ti Al C Ti Ti Ti Al C Be Be Be Be Be Be Be Be Be Be Be Be Be Be Be Be Be Be Be Be Be Be Be Be Be Be Be Be Be Be Be Be Be Be Be Be Be Be Be Be Be Be", "substrate_atoms": 25, "positions_from_the_learned_potential_A": [[-1.44, 4.24, 7.01], [0.0, 1.73, 7.0], [1.45, 4.24, 7.0], [2.95, 1.7, 6.85], [-0.0, 0.0, 8.12], [4.42, 0.85, 9.33], [2.95, 3.4, 9.33], [1.47, 0.85, 9.33], [0.0, 3.4, 9.3], [2.94, 1.7, 10.52], [1.47, 2.55, 11.7], [2.94, -0.0, 11.7], [-1.47, 2.55, 11.7], [0.0, -0.0, 11.7], [-0.0, 3.4, 12.9], [-1.48, 4.22, 14.09], [0.03, 1.7, 14.09], [1.46, 4.27, 14.09], [2.95, 1.7, 14.1], [2.94, 5.1, 15.28], [4.5, 0.9, 16.52], [2.87, 3.45, 16.52], [1.47, 0.76, 16.52], [0.0, 3.4, 16.41], [2.94, 1.7, 17.66], [4.62, 0.24, 27.71], [4.2, 1.45, 25.88], [4.62, 0.24, 24.09], [4.21, 1.45, 22.33], [4.63, 0.23, 20.53], [4.18, 1.48, 18.87], [2.94, 1.69, 27.71], [2.51, 2.91, 25.88], [2.94, 1.7, 24.09], [2.51, 2.92, 22.33], [2.94, 1.7, 20.64], [2.52, 2.88, 18.87], [-0.43, 4.61, 27.71], [2.09, 0.73, 25.88], [-0.43, 4.61, 24.09], [2.09, 0.72, 22.33], [-0.4, 4.61, 20.51], [2.13, 0.75, 18.87], [1.25, 3.15, 27.71], [0.83, 4.37, 25.88], [1.25, 3.15, 24.09], [0.84, 4.37, 22.3], [1.25, 3.13, 20.51], [0.9, 4.33, 18.61], [0.83, 0.97, 27.71], [0.41, 2.18, 25.88], [0.83, 0.97, 24.09], [0.41, 2.18, 22.3], [0.82, 0.97, 20.53], [0.35, 2.16, 18.61], [3.36, 3.88, 27.71], [2.94, 5.1, 25.88], [3.36, 3.88, 24.09], [2.94, 5.1, 22.32], [3.37, 3.9, 20.53], [5.88, 0.0, 18.62], [-0.85, 2.42, 27.71], [-1.27, 3.64, 25.88], [-0.85, 2.43, 24.09], [-1.27, 3.64, 22.3], [-0.86, 2.45, 20.52], [-1.26, 3.72, 18.61]], "relaxed_positions_A": [[-1.44, 4.24, 7.01], [0.0, 1.73, 7.0], [1.45, 4.24, 7.0], [2.95, 1.7, 6.85], [-0.0, 0.0, 8.12], [4.42, 0.85, 9.33], [2.95, 3.4, 9.33], [1.47, 0.85, 9.33], [0.0, 3.4, 9.3], [2.94, 1.7, 10.52], [1.47, 2.55, 11.7], [2.94, 0.0, 11.7], [-1.47, 2.55, 11.7], [0.0, 0.0, 11.7], [-0.0, 3.4, 12.9], [-1.49, 4.23, 14.1], [0.02, 1.69, 14.09], [1.47, 4.27, 14.09], [2.94, 1.7, 14.1], [2.94, 5.1, 15.32], [4.48, 0.88, 16.55], [2.88, 3.45, 16.55], [1.46, 0.77, 16.55], [-0.0, 3.4, 16.42], [2.94, 1.7, 17.67], [4.62, 0.24, 27.79], [4.2, 1.46, 25.95], [4.63, 0.25, 24.17], [4.21, 1.46, 22.38], [4.64, 0.23, 20.56], [4.18, 1.49, 18.88], [2.94, 1.7, 27.79], [2.52, 2.92, 25.95], [2.94, 1.7, 24.17], [2.52, 2.92, 22.38], [2.95, 1.7, 20.67], [2.51, 2.88, 18.88], [-0.42, 4.61, 27.79], [2.1, 0.73, 25.95], [-0.42, 4.62, 24.17], [2.1, 0.73, 22.38], [-0.39, 4.61, 20.54], [2.14, 0.74, 18.88], [1.26, 3.16, 27.79], [0.84, 4.37, 25.95], [1.26, 3.16, 24.17], [0.84, 4.38, 22.35], [1.25, 3.13, 20.54], [0.9, 4.31, 18.64], [0.84, 0.97, 27.79], [0.42, 2.19, 25.95], [0.84, 0.97, 24.17], [0.42, 2.19, 22.35], [0.82, 0.97, 20.56], [0.34, 2.16, 18.64], [3.36, 3.88, 27.79], [2.94, 5.1, 25.95], [3.36, 3.89, 24.17], [2.94, 5.1, 22.36], [3.37, 3.9, 20.56], [5.89, 0.0, 18.62], [-0.84, 2.43, 27.79], [-1.26, 3.65, 25.95], [-0.84, 2.43, 24.17], [-1.26, 3.65, 22.35], [-0.86, 2.45, 20.54], [-1.24, 3.73, 18.64]], "largest_force_eV_per_A": 0.017}, "run_times": ["structure search with the learned potential PET-MAD and D3 (67 atoms): 140 s on 16 vCPUs (AMD EPYC).", "r²SCAN+rVV10 relaxation of a slab in our DFT code, 5 runs (25 to 67 atoms): 26 to 135 s each on 16 vCPUs (AMD EPYC, Intel Xeon).", "r²SCAN+rVV10 single point of a slab in our DFT code, 5 runs (25 to 67 atoms): 13 to 64 s each on 16 vCPUs (AMD EPYC)."]}